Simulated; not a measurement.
{"formula": "Cs2RuBr6", "space_group": "I4/mmm", "property": "relaxed structure and formation energy", "method": {"name": "r²SCAN+rVV10", "program": "dft"}, "notes": ["The hull is built from a list of measured and predicted phases of these elements, in the same method. Most of those were relaxed by a learned potential and then loosely by DFT, which in a few left the potential's cell as it was.", "In our tests the cohesive energies of 22 transition metals missed by 0.4 eV per atom on average, and a compound carries its elements' errors in proportion.", "A label such as Br1 counts that element's sites, in the structure's order.", "The formation energy is relative to bcc Cs, hcp Ru and solid Br₂.", "Its gap is called direct or indirect in the zone of the magnetic cell, which is twice as large as the crystal's primitive cell and folds its bands.", "Without a U, the gap in r²SCAN+rVV10 of a compound with moments on an open d shell can be several times too narrow.", "The calculation leaves out spin–orbit coupling, which is strong on Ru, and can change or remove the moments, and with them the order and any gap.", "r²SCAN+rVV10 can choose the wrong magnetic order, or give one to a crystal that really has none."], "structure": {"cell": {"a": 7.592, "c": 10.266}, "sites": [["Cs", "4d", 0, 0.5, 0.25], ["Ru", "2a", 0, 0, 0], ["Br", "4e", 0, 0, 0.2409], ["Br", "8h", 0.2341, 0.2341, 0]], "relaxed_in": "r²SCAN+rVV10", "before_relaxation": {"source": "a calculated one from the Open Quantum Materials Database", "space_group": "I4/mmm", "cell": {"a": 7.869, "c": 10}, "sites": [["Cs", "4d", 0, 0.5, 0.25], ["Ru", "2a", 0, 0, 0], ["Br", "4e", 0, 0, 0.2497], ["Br", "8h", 0.2266, 0.2266, 0]]}}, "values": {"formation_energy_eV_per_atom": -1.216, "energy_above_hull_meV_per_atom": 0, "cohesive_energy_eV_per_atom": 3.12, "band_gap_eV": 0.34, "gap_is_direct": false, "least_direct_gap_eV": 0.38, "density_g_per_cm3": 4.75, "volume_Å3_per_atom": 32.88, "magnetic_order": "antiferromagnetic", "kind_of_order_is_decided_in_this_method": true, "net_moment_μB_per_formula_unit": 0.0, "dimensions_of_bonding": 3, "is_polar": false, "nearest_neighbours_Å": {"Ru–Br": 2.47, "Cs–Br": 3.72}, "neighbours": {"Cs": "12 Br (8 at 3.72 and 4 at 3.80 Å) [CsBr₁₂ cuboctahedron]", "Ru": "6 Br (2 at 2.47 and 4 at 2.51 Å) [RuBr₆ octahedron]", "Br1": "1 Ru at 2.47 Å and 4 Cs at 3.80 Å", "Br2": "1 Ru at 2.51 Å and 4 Cs at 3.72 Å"}, "lowest_mixture_of_other_formulas": [{"formula": "Cs3Ru2Br9", "space_group": "P6_3/mmc", "share_of_atoms": 0.778, "formation_energy_eV_per_atom": -1.173, "structure_is_by_analogy": true}, {"formula": "CsBr3", "space_group": "Pnma", "share_of_atoms": 0.222, "formation_energy_eV_per_atom": -1.102, "structure_is_from": "the Materials Project"}], "energy_above_that_mixture_meV_per_atom": -59}, "notes_on_the_results": {"notes": ["DFT reaches this structure both by itself and after a learned potential has taken the relaxation's first steps. No distortion of lower symmetry was looked for, except any that an order of spins or orbitals brings, so the crystal may be unstable against one.", "Another structure of this formula, one from Alexandria in space group Fm-3m, lies 1 meV per atom below the crystal, which counts as a tie, and has nearly the same volume."], "on_the_method": {"known_error": "On compounds with a large volume per atom in our tests, it missed measured formation enthalpies by 0.06 eV per atom and volumes by 1.7% on average. Its competing phases and elements may have used any of our builds. Put on one zero, their energies agreed within 0.13 meV per atom in nine of ten, but about one magnetic run in fifty ended in another state."}}, "run_times": {"relaxation_and_ground_state": ["The learned potential PET-MAD, first guess at the structure, which DFT may not use (9 atoms): 10 s on 4 vCPUs (AMD EPYC).", "r²SCAN+rVV10 single point, 9 runs: from 9 s (9 atoms, 75 k-points, light settings) to 30 s (9 atoms, 128 k-points, spin-polarised) on 4 vCPUs (Intel Xeon), summing to 3.0 min.", "r²SCAN+rVV10 single point, 2 runs (18 atoms, spin-polarised): 4 s (32 k-points, light settings) and 18 s (64 k-points) on 16 vCPUs.", "r²SCAN+rVV10 relaxation (9 atoms, 75 k-points, spin-polarised, 6 steps): 9 s on 16 vCPUs (Intel Xeon).", "r²SCAN+rVV10 relaxation (9 atoms, 3×3×3 k-mesh, spin-polarised, 5 steps): 20 s on 4 vCPUs (Intel Xeon).", "r²SCAN+rVV10 single point with band energies, 2 runs (18 atoms, 64 k-points, spin-polarised): 27 s (bands at 23 k-points) and 37 s (bands at 43 k-points) on 16 vCPUs (Intel Xeon).", "Together these used 39 vCPU-minutes."]}}